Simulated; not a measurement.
{"material": "amorphous Hf₀.₆B₀.₄O₁.₈ on GaN", "family": "amorphous insulators on GaN and silicon carbide", "design": {"channel": "GaN", "host": "Hf", "guest": "B", "share": 0.4, "nitrogen": 0}, "what": "one cell of amorphous Hf₀.₆B₀.₄O₁.₈", "formula": "Hf24B16O72", "method": "Quenched from the melt with the learned potential PET-MAD, which also gave the vibrations, and relaxed with its cell in r²SCAN (our DFT code). The gap with vibrations is from one snapshot, so its difference from the gap at rest is noisy. A gap is at Γ. It passes over one filled level for every 20 anions, and up to as many empty ones that are spread over fewer than ten atoms. The optical permittivity is from r²SCAN in VASP.", "check_against_measurements": {"summary": "Barriers for holes were compared with 18 photoemission values from three groups, mostly of simple oxides on GaN. A change of insulator within one group's values was 0.63 eV off, against 1.03 eV for predicting no change, but among the metal oxides alone it was hardly better than predicting no change. Barriers for electrons failed the same check (1.6 eV off, no better than no change), and oxynitrides, the interface's own dipole and the other properties are unchecked.", "properties": {"barrier for holes": {"bar": "missed, with an error in a change of 0.63 eV, where 0.5 was allowed and predicting no change gives 1.03", "least_change_taken_as_resolved": "0.65 eV"}}, "failed": {"barrier for electrons": "an error in a change of 1.63 eV, against a bar of 0.50 and 1.60 for predicting no change"}}, "known_limit": "Against 12 measured cases on GaN and SiC, ten of this method's conduction edges were within about 0.8 eV, as often high as low. MgO's was about 3 eV too low, and that of an oxide of Al and Ti 1.5 eV too high. So a change in the barrier for electrons between insulators was no better than predicting none.", "caveats": ["By our own rule, a cell is partly crystallised if its cations' strongest Bragg peak is over half a perfect crystal's. Glassy ones have 0.15 to 0.4 of it, and some lie between.", "The hybrid's gaps of these glasses can miss those of real films by about 2 eV either way. Silica's is 9.9 eV against a measured 8.9 (Afanas'ev and Stesmans, 2000), and MgO's barriers on GaN are 2.3 eV for holes and 0.1 for electrons, against a measured 1.2 and 2.8 (Supardan and colleagues, 2019)."], "quench_ps": 13.8, "partly_crystallised": false, "density_g_cm3": 6.002, "optical_permittivity_zz": 3.096, "gap_ev": {"r2scan": 4.913, "hse06": 6.032, "dielectric_dependent_pbe0": 7.499, "dielectric_dependent_pbe0_with_vibrations": 7.39}, "cations": {"B": {"anions_around": 2.938, "median_bond_angstrom": 1.372}, "Hf": {"anions_around": 6.25, "median_bond_angstrom": 2.112}}, "largest_force_left_ev_angstrom": 0.05, "structure_from_learned_potential": {"lattice_angstrom": [[11.594, 0.0, 0.0], [0.0, 11.594, 0.0], [0.0, 0.0, 11.594]], "sites_fractional": [["O", 0.2456, 0.7542, 0.5164], ["B", 0.1822, 0.48, 0.4885], ["B", 0.9948, 0.0441, 0.8963], ["B", 0.603, 0.7931, 0.3981], ["Hf", 0.497, 0.0002, 0.0646], ["O", 0.9188, 0.4478, 0.2121], ["O", 0.6618, 0.0091, 0.0894], ["O", 0.4594, 0.0307, 0.8947], ["Hf", 0.9751, 0.9661, 0.6501], ["O", 0.1008, 0.4007, 0.4499], ["O", 0.1823, 0.515, 0.5978], ["Hf", 0.3595, 0.7878, 0.9265], ["B", 0.2716, 0.2686, 0.8206], ["O", 0.1462, 0.998, 0.6482], ["O", 0.979, 0.2846, 0.5704], ["O", 0.2778, 0.6814, 0.7778], ["O", 0.2773, 0.9088, 0.8256], ["O", 0.9657, 0.0428, 0.486], ["O", 0.9618, 0.6476, 0.9788], ["B", 0.9224, 0.6211, 0.4525], ["Hf", 0.1833, 0.6991, 0.3745], ["Hf", 0.785, 0.5478, 0.2361], ["B", 0.6704, 0.3388, 0.9378], ["B", 0.4097, 0.0444, 0.3009], ["O", 0.2781, 0.73, 0.2139], ["O", 0.0233, 0.5913, 0.7932], ["Hf", 0.2676, 0.1038, 0.5815], ["O", 0.2059, 0.7327, 0.0008], ["O", 0.3623, 0.1234, 0.0777], ["B", 0.2718, 0.4801, 0.2884], ["O", 0.0263, 0.6503, 0.4009], ["Hf", 0.196, 0.5325, 0.7643], ["O", 0.6885, 0.0928, 0.4514], ["O", 0.737, 0.0041, 0.8566], ["O", 0.1824, 0.2502, 0.5591], ["O", 0.021, 0.7674, 0.1369], ["Hf", 0.8572, 0.1952, 0.4897], ["O", 0.6163, 0.9123, 0.6481], ["Hf", 0.9036, 0.7094, 0.699], ["O", 0.9942, 0.2209, 0.3377], ["Hf", 0.7324, 0.928, 0.5228], ["O", 0.7473, 0.2835, 0.8853], ["Hf", 0.1668, 0.8578, 0.1351], ["Hf", 0.2736, 0.0623, 0.9247], ["O", 0.9158, 0.9792, 0.957], ["O", 0.3567, 0.9411, 0.6183], ["O", 0.7352, 0.6786, 0.7385], ["O", 0.4995, 0.5818, 0.6583], ["Hf", 0.4851, 0.998, 0.7243], ["Hf", 0.5102, 0.4467, 0.1412], ["O", 0.7501, 0.2571, 0.617], ["O", 0.2698, 0.3782, 0.7793], ["O", 0.9534, 0.091, 0.7908], ["O", 0.6695, 0.4048, 0.2335], ["O", 0.3038, 0.9224, 0.0393], ["Hf", 0.4627, 0.7068, 0.1865], ["O", 0.4924, 0.8275, 0.0661], ["O", 0.6747, 0.8814, 0.358], ["O", 0.8677, 0.8366, 0.5698], ["O", 0.2552, 0.3604, 0.28], ["O", 0.876, 0.8654, 0.7938], ["O", 0.4881, 0.8085, 0.7959], ["O", 0.3796, 0.1524, 0.335], ["O", 0.5106, 0.7571, 0.3404], ["O", 0.6338, 0.7555, 0.5065], ["O", 0.5105, 0.0236, 0.2463], ["O", 0.1051, 0.0515, 0.9276], ["B", 0.9414, 0.6978, 0.0876], ["Hf", 0.2846, 0.275, 0.1147], ["Hf", 0.6995, 0.0368, 0.2508], ["O", 0.8379, 0.6721, 0.1342], ["O", 0.5992, 0.1355, 0.7214], ["O", 0.38, 0.5323, 0.2395], ["O", 0.2589, 0.5281, 0.4098], ["O", 0.7744, 0.3086, 0.3844], ["O", 0.134, 0.5267, 0.9447], ["B", 0.085, 0.3052, 0.5311], ["Hf", 0.5877, 0.2154, 0.5521], ["Hf", 0.2487, 0.58, 0.0764], ["Hf", 0.2279, 0.8305, 0.6722], ["O", 0.8251, 0.6066, 0.3867], ["O", 0.0565, 0.804, 0.6815], ["O", 0.529, 0.3697, 0.6301], ["O", 0.8655, 0.0124, 0.2746], ["O", 0.3382, 0.9502, 0.3148], ["O", 0.9185, 0.605, 0.5681], ["O", 0.3458, 0.4229, 0.0532], ["O", 0.1143, 0.2838, 0.1261], ["O", 0.1493, 0.8716, 0.3309], ["O", 0.4427, 0.126, 0.5805], ["B", 0.5146, 0.4751, 0.643], ["B", 0.7137, 0.303, 0.2842], ["B", 0.0369, 0.5914, 0.9127], ["Hf", 0.023, 0.0531, 0.3148], ["O", 0.6966, 0.2041, 0.226], ["O", 0.4561, 0.2954, 0.2104], ["O", 0.1145, 0.0159, 0.1743], ["O", 0.5969, 0.5962, 0.1741], ["O", 0.8148, 0.0504, 0.6271], ["O", 0.1668, 0.5319, 0.2272], ["B", 0.4554, 0.2464, 0.319], ["B", 0.836, 0.944, 0.8725], ["O", 0.2908, 0.1643, 0.7596], ["O", 0.5933, 0.3957, 0.9889], ["B", 0.2301, 0.9568, 0.3612], ["Hf", 0.7654, 0.1473, 0.7643], ["Hf", 0.5928, 0.7342, 0.6803], ["Hf", 0.0596, 0.3651, 0.2599], ["O", 0.2534, 0.2447, 0.935], ["O", 0.5218, 0.2827, 0.405], ["O", 0.4057, 0.6334, 0.0248], ["O", 0.1928, 0.0478, 0.4222]]}, "structure_after_r2scan": {"lattice_angstrom": [[11.459, 0.211, -0.055], [0.211, 11.652, 0.104], [-0.055, 0.104, 11.627]], "sites_fractional": [["O", 0.2442, 0.7529, 0.5153], ["B", 0.1786, 0.4808, 0.4902], ["B", 0.9925, 0.0362, 0.9018], ["B", 0.6135, 0.7988, 0.3964], ["Hf", 0.499, 0.9951, 0.0644], ["O", 0.9157, 0.449, 0.2125], ["O", 0.6646, 0.0093, 0.0882], ["O", 0.459, 0.0235, 0.8948], ["Hf", 0.9767, 0.9643, 0.6525], ["O", 0.0961, 0.4047, 0.4514], ["O", 0.178, 0.5156, 0.5989], ["Hf", 0.3636, 0.7855, 0.928], ["B", 0.2703, 0.2654, 0.8185], ["O", 0.1471, 0.9961, 0.6469], ["O", 0.9782, 0.2852, 0.5711], ["O", 0.2813, 0.6755, 0.777], ["O", 0.2736, 0.9051, 0.8279], ["O", 0.9629, 0.0419, 0.4856], ["O", 0.963, 0.649, 0.9832], ["B", 0.9177, 0.6237, 0.4528], ["Hf", 0.1793, 0.7003, 0.3744], ["Hf", 0.7797, 0.5512, 0.2352], ["B", 0.6719, 0.3386, 0.9394], ["B", 0.4097, 0.0435, 0.2971], ["O", 0.2772, 0.7317, 0.2139], ["O", 0.0223, 0.593, 0.7961], ["Hf", 0.2668, 0.1009, 0.5802], ["O", 0.2063, 0.7354, 0.9986], ["O", 0.3617, 0.1199, 0.0756], ["B", 0.2694, 0.48, 0.2903], ["O", 0.0214, 0.6565, 0.4031], ["Hf", 0.1971, 0.5316, 0.765], ["O", 0.6869, 0.0961, 0.4518], ["O", 0.7351, 0.0043, 0.8573], ["O", 0.1842, 0.2507, 0.5559], ["O", 0.0225, 0.7677, 0.1388], ["Hf", 0.8571, 0.1969, 0.4925], ["O", 0.6212, 0.9135, 0.6547], ["Hf", 0.9053, 0.7101, 0.6987], ["O", 0.9959, 0.2227, 0.3395], ["Hf", 0.7329, 0.9327, 0.5254], ["O", 0.7489, 0.2817, 0.887], ["Hf", 0.1648, 0.8617, 0.1313], ["Hf", 0.2717, 0.0595, 0.9244], ["O", 0.9159, 0.9681, 0.9587], ["O", 0.3609, 0.9385, 0.6221], ["O", 0.7388, 0.68, 0.7422], ["O", 0.5081, 0.5866, 0.646], ["Hf", 0.4883, 0.0005, 0.7253], ["Hf", 0.5078, 0.4479, 0.1395], ["O", 0.7458, 0.2571, 0.6173], ["O", 0.2715, 0.3749, 0.777], ["O", 0.9522, 0.0853, 0.7957], ["O", 0.6678, 0.4045, 0.2316], ["O", 0.3069, 0.9201, 0.0408], ["Hf", 0.4627, 0.7076, 0.1888], ["O", 0.4979, 0.8223, 0.0655], ["O", 0.6852, 0.8853, 0.3585], ["O", 0.8721, 0.8391, 0.5697], ["O", 0.2548, 0.3613, 0.2799], ["O", 0.8763, 0.8638, 0.7927], ["O", 0.4886, 0.8036, 0.797], ["O", 0.3762, 0.1518, 0.3276], ["O", 0.526, 0.7603, 0.3338], ["O", 0.6365, 0.7655, 0.5085], ["O", 0.5129, 0.0214, 0.2453], ["O", 0.1028, 0.0457, 0.9371], ["B", 0.9419, 0.6998, 0.0907], ["Hf", 0.2844, 0.2747, 0.1113], ["Hf", 0.7024, 0.038, 0.2486], ["O", 0.8383, 0.6758, 0.1382], ["O", 0.5948, 0.1403, 0.7228], ["O", 0.3787, 0.5299, 0.2413], ["O", 0.2566, 0.5261, 0.4118], ["O", 0.7696, 0.308, 0.3861], ["O", 0.1377, 0.5278, 0.9465], ["B", 0.0836, 0.3078, 0.5307], ["Hf", 0.5827, 0.2172, 0.5499], ["Hf", 0.2471, 0.5827, 0.0794], ["Hf", 0.2326, 0.8274, 0.6729], ["O", 0.8207, 0.6064, 0.3859], ["O", 0.0608, 0.8025, 0.6844], ["O", 0.5197, 0.3736, 0.6213], ["O", 0.8703, 0.0123, 0.2696], ["O", 0.3406, 0.9494, 0.3118], ["O", 0.9149, 0.607, 0.5684], ["O", 0.3414, 0.4235, 0.0521], ["O", 0.1133, 0.2851, 0.1278], ["O", 0.1499, 0.8741, 0.33], ["O", 0.4425, 0.1224, 0.5776], ["B", 0.5148, 0.4798, 0.6313], ["B", 0.7125, 0.3029, 0.2834], ["B", 0.0377, 0.5933, 0.9154], ["Hf", 0.0243, 0.0553, 0.3154], ["O", 0.6983, 0.2047, 0.2263], ["O", 0.4559, 0.2931, 0.2043], ["O", 0.117, 0.0204, 0.1758], ["O", 0.597, 0.5942, 0.1733], ["O", 0.814, 0.0518, 0.6295], ["O", 0.1635, 0.5364, 0.2291], ["B", 0.4501, 0.246, 0.314], ["B", 0.8348, 0.9397, 0.8727], ["O", 0.2899, 0.161, 0.7592], ["O", 0.5934, 0.3972, 0.9881], ["B", 0.2322, 0.9552, 0.3592], ["Hf", 0.7629, 0.1478, 0.7655], ["Hf", 0.595, 0.7366, 0.6802], ["Hf", 0.0595, 0.365, 0.2614], ["O", 0.2493, 0.2426, 0.9326], ["O", 0.5118, 0.2831, 0.4023], ["O", 0.408, 0.6294, 0.0305], ["O", 0.1952, 0.0444, 0.4229]]}, "run_times": ["r²SCAN and HSE06 on the channel's crystal in our DFT code (4 atoms): 11 s on 16 vCPUs (Intel Xeon).", "melt, quench and vibrations of the glass with PET-MAD, 6 runs (112 atoms): 1,293 to 2,456 s each on 4 vCPUs (AMD EPYC, Intel Xeon).", "r²SCAN relaxation of the glass in our DFT code, 6 runs (112 atoms): 254 to 1,064 s each on 16 vCPUs (AMD EPYC, Intel Xeon).", "levels of the glass in our DFT code, once with HSE06 and twice with dielectric-dependent PBE0, 6 runs (112 atoms): 406 to 943 s each on 16 vCPUs (AMD EPYC, Intel Xeon).", "melt and quench of the insulator on the channel with PET-MAD, 10 runs (289 atoms): 591 to 1,967 s each on 16 vCPUs (AMD EPYC, Intel Xeon).", "r²SCAN relaxation of the stack in our DFT code, 10 runs (379 atoms): 438 to 1,733 s each on 16 vCPUs (Intel Xeon)."]}